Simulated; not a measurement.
{"formula": "Ca(OH)Cl·4H2O", "space_group": "P-1", "property": "refractive index and optical absorption", "method": {"name": "r²SCAN+rVV10 by independent particles, moved to HSE06's gap, without excitons, local fields, phonons or spin–orbit coupling", "program": "dft", "known_error": "In our tests on 54 crystals with direct gaps over 1.2 eV, it missed the refractive index measured below the gap by 3% on average, while Abbe numbers were about a quarter too high, and absorption near the edge was often only half the measured."}, "notes": ["Local fields would lower the index and the absorption most for light polarised perpendicular to its layers. In our tests on four layered semiconductors, that index less the one within the layers was 0.2 to 0.6 too high, so a large birefringence may be half the real one, and a small one many times too small or of the wrong sign.", "The onsets share the error of HSE06's gap. In our tests on 19 crystals other than halides to which it gave over 6 eV, HSE06 missed the measured gap, mostly an edge of absorption, by 0.65 eV on average, and was usually too narrow.", "The remaining notes are on the crystal's structure and ground state.", "The gap in r²SCAN+rVV10 is typically 20 to 30% too narrow, by our tests."], "structure": {"cell": {"a": 5.604, "b": 7.389, "c": 7.394, "alpha": 86.84, "beta": 71.74, "gamma": 85.98}, "sites": [["Ca", "2i", 0.1705, 0.476, 0.213], ["O", "2i", 0.125, 0.6593, 0.925], ["O", "2i", 0.1676, 0.657, 0.5032], ["O", "2i", 0.1915, 0.3062, 0.6964], ["O", "2i", 0.4553, 0.3096, 0.3463], ["O", "2i", 0.4618, 0.3362, 0.9209], ["H", "2i", 0.0557, 0.7843, 0.9341], ["H", "2i", 0.1161, 0.1878, 0.7234], ["H", "2i", 0.1279, 0.7818, 0.4681], ["H", "2i", 0.2968, 0.3085, 0.5555], ["H", "2i", 0.2932, 0.6676, 0.8217], ["H", "2i", 0.3149, 0.6678, 0.5493], ["H", "2i", 0.3639, 0.3238, 0.8305], ["H", "2i", 0.4315, 0.1854, 0.3221], ["H", "2i", 0.463, 0.7858, 0.0703], ["Cl", "2i", 0.1637, 0.0072, 0.2129]], "relaxed_in": "r²SCAN+rVV10", "starting_structure": "a guess, made by putting other elements into another crystal's structure, and relaxing or resizing it with learned potentials"}, "values": {"refractive_index_at_long_wavelengths": 1.57, "electronic_permittivity": 2.46, "refractive_index_at_589_nm": 1.58, "refractive_index_at_589_nm_by_polarisation": {"at 43° from b": 1.57, "at 41° from c": 1.58, "at 15° from a": 1.59}, "birefringence_at_long_wavelengths": 0.021, "birefringence_at_589_nm": 0.023, "abbe_number": 61, "onset_of_direct_absorption_at_1_per_μm_eV": 6.41, "onset_above_band_gap_eV": 0.11, "onset_of_direct_absorption_at_10_per_μm_eV": 7.08, "direct_absorption_at_589_nm_per_μm": 0, "efficiency_of_an_ideal_solar_cell_0.5_μm_thick_by_direct_absorption_percent": 0.0}, "ground_state": {"method": "r²SCAN+rVV10", "program": "dft", "energy_above_hull_meV_per_atom": 0, "magnetic_order": "none"}, "notes_on_the_results": {"notes": ["Every transition is moved up by 0.99 eV, which makes the least direct gap 6.29 eV, as in HSE06. That is also its band gap.", "The transition across r²SCAN+rVV10's least direct gap, at Γ, is allowed: its Kane energy 2|p|²/m is 1.10 eV, as a mean over polarisations.", "Some polarisation reaches 1 per μm at 6.31 eV, and at 6.76 eV all of them do, a spread of 0.46 eV. The first polarisation lies nearly perpendicular to the ab plane and the last nearly perpendicular to the ac plane, 84° apart.", "Up to 13 eV, the mean ε₂, smoothed by 0.1 eV, has peaks of 2.2 at 9.1 eV and 2.6 at 10.8 eV."]}, "run_times": {"this_property": ["HSE06 single point with band energies (32 atoms, 24 k-points, bands at 5 k-points): 20 s on 16 vCPUs (Intel Xeon).", "r²SCAN+rVV10 single point with independent-particle optics (32 atoms, 60 k-points, 140 bands, k·p interpolation between the k-points): 13 s on 16 vCPUs (AMD EPYC).", "r²SCAN+rVV10 single point with independent-particle optics (32 atoms, 60 k-points, 1 k-point for the optics, 61 empty bands): 20 s on 16 vCPUs (Intel Xeon).", "Together these used 14 vCPU-minutes."]}}